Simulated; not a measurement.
{"film": "MoSi2", "face": "tetragonal MoSi₂(112)", "precursor": "MoO2Br2", "co_reactants": ["Si2Cl6", "H2"], "about": "A calculated cycle of thermal atomic layer deposition (ALD), in growth on one face of the film itself, so it says nothing of nucleation on another material. Its values are calculated, and use a measurement only where they say so. The precursor and the process may never have been tried, and volatility wasn't calculated. * marks an adsorbed species, (g) a gas and (s) a solid. Formulas show which atoms are joined, and no multiple bonds.", "caveat": "In rev-vdW-DF2's tests of this slab with Cl, CO and an adatom, a finer k-mesh than the energies' moved an energy of adsorption by up to 0.02 eV (1.8%), a wider cell (where the site was the same) by 0.03 eV (2.3%), and more held layers by 0.09 eV (7.4%), where the percentages are of those energies' mean size. Its outer atoms shift off their symmetric places, in patterns that lie within 0.02 eV a cell of one another. The film is taken to be this form of the crystal, though it may grow in another, or be amorphous.", "series": ["Thermal ALD on tetragonal MoSi₂(112) with Si2Cl6 and then H2, in which the metal's precursor changes", "Thermal ALD on tetragonal MoSi₂(112) from MoO2Br2, in which the co-reactant changes", "Thermal ALD from MoO2Br2 and Si2Cl6 and then H2, in which the film or its face changes"], "conditions": "MoO2Br2 at 10 Pa for 2 s, then Si2Cl6 at 100 Pa for 10 s, then H2 at 100 Pa for 10 s, each followed by 5 s in vacuum.", "method": {"slab": "The slab was cut from the crystal at rev-vdW-DF2's lattice (a = 3.215, c = 7.867 Å), and is 8.3 Å thick, with its lowest 57% of atoms held and Si outermost. In rev-vdW-DF2 it had the lowest surface energy of 19 endings of 9 low-index faces that aren't polar, each in its smallest cell, at chemical potentials midway between those of the film's equilibria with its two neighbouring solids.", "dft": "Plane-wave PAW DFT in our DFT code. Each adsorbed fragment and each step was calculated alone on a slab about 11 to 14 Å wide. Learned potentials proposed poses and paths, and rev-vdW-DF2 gave the structures and the adsorbates' harmonic vibrations. r²SCAN+rVV10, optB88-vdW and RPBE are single points on those. optB88-vdW is close kin to rev-vdW-DF2, so their agreement shows little. RPBE has no dispersion, and can leave a molecule unbound on those structures, which acts as a false barrier to its landing, so its kinetics means little for bulky precursors.", "network": "The steps were listed by rule: the loss of each ligand, the scissions of small fragments, chosen transfers of H and of ligands, and the ways to volatile products. A step outside that list may be faster. A metal complex or silane that any of our cycles doses is taken only in the pose in which it lands, even where a step makes it on the face. Some have a form that is lower by 0.2 to about 2 eV, so such a step can be far too slow.", "rates": "Harmonic transition-state theory, on the adsorbates' own modes less a saddle's lowest, with those under 50 cm⁻¹ raised to that, and ideal gases with their full entropy. There's no tunnelling, and equivalent paths count once. Diffusion and a molecule's landing in its adsorbed state are assumed to have no barrier. An atom joins or leaves a solid, with no barrier, as a bare adatom. On a flat face a lone one usually lies well above the solid, so the last ligand may leave more easily at a real step or island. A metal atom can also do so with one of the face's O, as at a kink, and in a further run with one halogen. Either can give etching, which may or may not be real. Where DFT's layers of a compound film's own elements, or of Al or Zn, gather into islands, atoms also pass straight between those and the solids, which can speed etching as well as growth, though a step's values are a lone adatom's. Other atoms first have to leave theirs.", "simulation": "Our own mean-field rate equations, with 15 sites a nm² and nothing fitted to measurements, ran from the clean face for up to 100 cycles. Residues can go on building up for thousands, so even a growth that isn't marked as still changing may later fall, or stop. By-products never return, one with a metal, Si or B but no C or H leaves no faster than its vapour pressure in that functional allows (where it isn't also a reactant, and the calculated solids and 100 Pa of O2 can make it up; RPBE's is often many powers of ten above the others', and can give false etching), and the face keeps its structure. In a cycle, residues stay on top and block the face, and a solid that their chemical potentials favour is only noted. The precursor was also run by itself, on the steps that all its cycles on this face share, and once more with its metal's carbides, nitrides, oxides and phosphides free to grow and one atomic layer of the film within reach. Any carbon of its own can also become graphite, with no barrier, in a third such run, and in no other. In those three its own O, and its N except on a nitride, are crowded as its other fragments are. No other solid has a surface of its own, so the model can miss the growth of an oxide that ends a real window. The cycles ended sooner only where they repeated exactly, or were very slow to integrate. Any others are marked as still changing if their deposit varied by over 5% plus 0.005 atoms a nm² in the last 30, unless they swing. A swing's mean can depend on the time steps. The metal and each calculated compound of the film's two elements can grow, with no barrier to nucleation or to mixing, though a bare metal atom reaches a compound only through its pure solid, and one atomic layer of the earlier film can react in each cycle, or in the whole of a reactant's run by itself. Many windows rest on that depth. Si or B that nothing takes up stays adsorbed, so its dose limits itself by assumption. Bare foreign adatoms that are under 1e-20 a site name no solid, unless the face also holds islands of them, or bare carbon chains.", "crowding": "A fragment's binding weakens as in DFT's layers of it, or of one with the same two or more atoms other than H, and steeply beyond the densest, which a small cell can make too sharp for a large ligand. Any other, and NH3, is raised by the layer's spreading pressure times its van der Waals footprint, and if it's volatile by at most its binding. Any attraction in DFT's layers is left out, unless single atoms gather into islands. A gas with a calculated vapour pressure counts as volatile above 1e-4 Pa, a sharp switch that can itself start or stop the growth. Only this cycle's own layers lend their curves, so another cycle on this face may crowd the same fragment differently. A molecule that may lie on top of the layer takes almost no room, so one that evaporates slowly can pile up past a layer. A metal complex's saddle is raised as its reactants are, and any other by the mean of its two sides. There are no hydrogen bonds between unlike species, so NH3 and H2O are hindered too much. In 5678 of our rev-vdW-DF2 calculations of a fragment or a saddle in a layer of another, made after this rule was chosen, the mean rise was 0.52 eV, and 0.80 eV by this rule, whose mean error was 0.50 eV (77% of the rises' mean size). 40% of those layers were of O, CO, Cl or F, and 75% on pure metals. A full layer can jam, since a step's products need their whole size in it, which can give a false lack of growth. Growth can be very sensitive to those sizes: making one residue 7% smaller cut one cycle's a hundredfold, and giving fragments that differ only in H their own sizes, in place of one, moved some onsets by over 200 K, in several functionals alike. The model also assumes that H crowds only H, that bare metal atoms crowd only each other, that a co-reactant's own O, N, halogen, Si, B, Al or Zn species crowd only each other (but for O beside a halide or oxide precursor), and that all the rest crowd each other. In DFT's layers those groups do crowd each other. The assumption stands in for a real layer's defects and for reactions on top of it, so the groups' amounts can add up to more than a real face holds. One further run has a single group."}, "checks_against_measurements": ["This model missed our pass mark against published processes (70% of each outcome right, and temperatures within 50 K, better than guessing their median and 75% in order). So did an earlier version, whose cases guided its changes. It ran at its own doses, on flat faces, and is fitted to no case, but wasn't built blind to any. Growth counted, self-limited or not, at any temperature that the paper tried, unless one foreign solid stayed favoured. The figures are rev-vdW-DF2's. Its new cases are too few for a pass. Of 6 processes that grew the metal, it grew it in 3, but all of those are just old cases with one more dose. In 6 that grew an oxide or a nitride, it grew no metal, but nothing else either. For 7 precursors, its temperatures of decomposition were a mean 219 K from the published ones (42% of the absolute temperature; +162 K with its sign), or 120 K (23%; +40 K) if their carbon can become graphite, against 85 K for guessing their median. Many of the published ones are only upper bounds, and one is disputed. On the old cases, which are no test of the changes, it grew the metal in 19 of the 24 that did (RPBE in 4, and rev-vdW-DF2 in 2 if every adsorbate crowds every other), and wrongly in 3 of the 11 that didn't. It was off by 78 K (16%; +58 K) in 18 lowest reported temperatures of growth, against 47 K for guessing, and by 267 K (50%; +255 K) in 8 of decomposition, or 126 K (24%; +37 K) with graphite, against 86 K. Temperatures outside 50 to 650 °C count as those ends, and without graphite 9 of the 15 precursors didn't decompose below 650 °C. Most of the processes that grew the metal burn the ligands of Ru, Rh or Ir, and none confirms the model's growth from a chloride, or of a silicide or an aluminide.", "Against the tabulated enthalpies of 26 whole reactions of 12 precursors (halides, carbonyls and RuO₄), for each molecule of precursor, the mean absolute error was 1.57 eV (47% of the mean size) in rev-vdW-DF2, 1.59 (47%) in r²SCAN+rVV10, 1.94 (57%) in optB88-vdW and 1.76 (52%) in RPBE. Every one was too far uphill in every method, so the methods' spread doesn't show this error. VASP repeated three of them in all but RPBE, and was a further 0.05 to 0.36 eV uphill (2% to 13% of the error). In rev-vdW-DF2, 93 differences between them of over 0.3 eV (5.1 on average) were 15% off, and 95% had the right sign. So rev-vdW-DF2 missed our pass mark (0.5 eV and 15%). For 3 that burn two precursors' ligands, the mean absolute error was 5.53 eV (8.9% of the mean size) in rev-vdW-DF2, 4.46 (7.1%) in r²SCAN+rVV10, 5.67 (9.1%) in optB88-vdW and 4.88 (7.8%) in RPBE. So rev-vdW-DF2 missed our pass mark (the same).", "Against 15 barriers of small molecules on Ru, Rh, Ir and NiAl, derived from measurements (three are those of functionals that match molecular beams, one of them RPBE), the mean absolute error was 0.41 eV (46% of the mean size) in rev-vdW-DF2, 0.50 (55%) in r²SCAN+rVV10, 0.35 (39%) in optB88-vdW and 0.16 (18%) in RPBE. On average rev-vdW-DF2 put the 7 from the gas 0.56 eV (77%) too low, the 5 splittings on the surface 0.29 eV (31%) too low and the 3 recombinations 0.28 eV (22%) too high. In rev-vdW-DF2, 29 differences between them of over 0.2 eV (0.87 on average) were 58% off, and 86% had the right sign. So rev-vdW-DF2 missed our pass mark (0.2 eV and 25%, with differences under 50% off and 85% right in sign). RPBE met it. Trends between faces are barely tested. No measured case had a halogen, a precursor or a large ligand, or was on Mo or a silicide.", "Against 9 binding energies of H, O and small molecules on Ru, Rh and Ir, derived from measurements, the mean absolute error was 0.33 eV (29% of the mean size) in rev-vdW-DF2, 0.49 (43%) in r²SCAN+rVV10, 0.33 (29%) in optB88-vdW and 0.29 (25%) in RPBE. In rev-vdW-DF2, all of them were too strong. RPBE's error is mostly that of NH₃ and two alkanes, which it binds too weakly or not at all. In rev-vdW-DF2, 7 differences between them of over 0.2 eV (0.61 on average) were 25% off, and 100% had the right sign. So rev-vdW-DF2 missed our pass mark (0.2 eV and 25%, with differences under 50% off and 85% right in sign). Trends between faces are barely tested. No measured case had a halogen, a precursor or a large ligand, or was on Mo or a compound."], "this_network": {"fragments": 79, "steps": {"with a saddle": 119, "with no saddle on their lowest proposed path": 4, "with an estimated top": 6, "dropped, since a fragment of theirs falls apart by itself": 1}, "layers": 10}, "how_steps_are_given": "Each functional's list is the reaction energy and the barrier (electronic, in eV), and log10 of the rate constant per second at 200, 300 and 400 °C. All are for the bare face, and count from reactants that lie apart, so crowding changes them. A rate is the constant times each reactant's coverage, and a landing's is for one site at its dose's pressure. The bonds and the prefactor are rev-vdW-DF2's, and the prefactor goes with the electronic barrier at 300 °C. The lists of fastest steps rank only scissions, chosen transfers and desorption, and not additions or most other reverse steps, which may be faster.", "cycle": {"simulation": "rev-vdW-DF2's at 575 °C", "outcome": "self-limited growth, off the film's composition, with solid SiO2 favoured", "its last cycle's balance for each Mo atom, to two figures, without traces but with side reactions, which an endless supply of gas can make huge": "1.3 MoO2Br2(g) + 2.5 Si2Cl6(g) + 6.1 H2(g) → 0.017 Mo5Si3(s) + 0.3 Mo3Si(s) + 0.14 MoOBr3(g) + 0.15 MoOBr2(g) + 0.88 SiBr2(g) + 1.6 SiCl2(g) + 2.2 SiO(g) + 12 HCl(g) + 0.09 H2O(g) + 0.12 Br(g)", "route": "One closed route along that cycle's net flows, for one unit of Mo3Si. Others run beside it, so its net reaction needn't be the balance.", "net": {"reaction": "3 MoO2Br2(g) + 5 Si2Cl6(g) + 15 H2(g) → Mo3Si(s) + 3 SiBr2(g) + 6 SiO(g) + 30 HCl(g)", "electronic energy, and free energy at 200, 300 and 400 °C with each gas at 1 bar, in eV": {"rev-vdW-DF2": [31.37, 18.97, 16.49, 14.04], "r²SCAN+rVV10": [35.13, 22.73, 20.24, 17.8], "optB88-vdW": [32.85, 20.45, 17.96, 15.52], "RPBE": [29.18, 16.78, 14.3, 11.85]}, "agreement": "The functionals agree on the sign at 300 °C, where they differ by up to 5.94 eV, or 34% of its mean size.", "by_other_methods": {"about": "Enthalpy at 298 K, partly from measurement. The gases and the solid's free atoms are in each method, in Gaussians, with rev-vdW-DF2's vibrations. The atoms condense by their elements' measured enthalpies of sublimation (CRC Handbook, 2000), and a compound forms from its elements in rev-vdW-DF2. It has no spin–orbit coupling, whose lowering of a heavy atom would put deposition further downhill. No rate or simulation uses it. Against the tabulated enthalpies of 12 reductions of gaseous halides and oxides by H₂, the mean absolute error was 0.46 eV (20% of the mean size) in ωB97M-V, 0.55 (23%) in ωB97M(2) and 0.35 (15%) in CCSD(T). So ωB97M-V missed our pass mark (0.5 eV and 15%). On the 26 reactions by which the slabs' methods were checked, the mean absolute error was 0.72 eV (21% of the mean size) in ωB97M-V, 0.85 (25%) in ωB97M(2) and 0.32 (9.4%) in CCSD(T). On the 3 that burn ligands, the mean absolute error was 1.68 eV (2.7% of the mean size) in ωB97M-V, 1.68 (2.7%) in ωB97M(2) and 0.32 (2.1%) in CCSD(T) (on the 1 that gave a value). No scored case had Rh or Ir.", "enthalpy_at_25_°C_eV": {"CCSD(T)": 27.51, "ωB97M-V": 26.02, "ωB97M(2)": 28.61}}}, "doses": [{"dose": "MoO2Br2", "sum": "9/4 Mo5Si3(s) + 3 MoO2Br2(g) → 15/4 Mo3Si(s) + 3 Mo(s) + 3 SiBr2(g) + 6 O*", "steps": [{"step": "MoO2Br2(g) → MoO2Br2*", "times": "3", "rev-vdW-DF2": [-3.04, 0.0, 3.7, 3.6, 3.6], "r²SCAN+rVV10": [-3.33, 0.0, 3.7, 3.6, 3.6], "optB88-vdW": [-3.1, 0.0, 3.7, 3.6, 3.6], "RPBE": [-1.43, 0.0, 3.7, 3.6, 3.6]}, {"step": "MoO2Br2* → MoOBr2* + O*", "times": "3", "rev-vdW-DF2": [-0.57, 0.28, 9.8, 10.3, 10.7], "r²SCAN+rVV10": [0.01, 12.6, 12.6, 12.6], "optB88-vdW": [-0.5, 0.36, 8.9, 9.6, 10.0], "RPBE": [-0.47, 0.4, 8.6, 9.3, 9.8], "bonds_at_the_saddle": "Mo–O 2.54 Å", "log10_prefactor": 12.8}, {"step": "MoOBr2* → MoBr2* + O*", "times": "3", "rev-vdW-DF2": [-0.62, 0.28, 9.8, 10.3, 10.7], "r²SCAN+rVV10": [-0.61, 0.36, 9.0, 9.7, 10.1], "optB88-vdW": [-0.62, 0.3, 9.7, 10.2, 10.6], "RPBE": [-0.74, 0.27, 10.0, 10.4, 10.8], "bonds_at_the_saddle": "Mo–O 2.25 Å", "log10_prefactor": 12.8}, {"step": "MoBr2* → MoBr* + Br*", "times": "3", "rev-vdW-DF2": [-0.04, 0.53, 7.0, 8.0, 8.7], "r²SCAN+rVV10": [0.02, 0.64, 5.8, 7.0, 7.8], "optB88-vdW": [-0.09, 0.51, 7.2, 8.2, 8.8], "RPBE": [-0.21, 0.52, 7.1, 8.0, 8.7], "bonds_at_the_saddle": "Mo–Br 3.16 Å", "log10_prefactor": 12.6}, {"step": "3/4 Mo5Si3(s) → 5/4 Mo3Si(s) + Si*", "times": "3", "reaction_energy_eV": {"rev-vdW-DF2": 0.75, "r²SCAN+rVV10": 0.87, "optB88-vdW": 0.73, "RPBE": 0.77}}, {"step": "MoBr* → Mo* + Br*", "times": "3", "rev-vdW-DF2": [0.69, 0.91, 2.7, 4.4, 5.6], "r²SCAN+rVV10": [0.7, 1.0, 1.8, 3.6, 4.9], "optB88-vdW": [0.69, 0.92, 2.7, 4.4, 5.6], "RPBE": [0.68, 0.97, 2.1, 3.9, 5.2], "bonds_at_the_saddle": "Mo–Br 3.28 Å", "log10_prefactor": 12.4}, {"step": "Br* + Si* → SiBr*", "times": "3", "rev-vdW-DF2": [0.58, 0.79, 3.5, 5.0, 6.0], "r²SCAN+rVV10": [0.55, 0.84, 3.0, 4.6, 5.7], "optB88-vdW": [0.6, 0.75, 4.0, 5.4, 6.4], "RPBE": [0.61, 0.86, 2.8, 4.4, 5.5], "bonds_at_the_saddle": "Si–Br 2.42 Å", "log10_prefactor": 11.9}, {"step": "SiBr* + Br* → SiBr2*", "times": "3", "rev-vdW-DF2": [0.3, 0.46, 7.1, 8.0, 8.6], "r²SCAN+rVV10": [0.35, 0.57, 5.9, 7.0, 7.7], "optB88-vdW": [0.22, 0.4, 7.7, 8.4, 9.0], "RPBE": [0.43, 0.6, 5.5, 6.7, 7.5], "bonds_at_the_saddle": "Br–Si 2.45 Å", "log10_prefactor": 12.0}, {"step": "SiBr2* → SiBr2(g)", "times": "3", "rev-vdW-DF2": [2.22, 2.22, -5.4, -1.5, 1.2], "r²SCAN+rVV10": [2.57, 2.57, -9.2, -4.7, -1.5], "optB88-vdW": [2.19, 2.19, -5.2, -1.3, 1.4], "RPBE": [1.41, 1.41, 3.1, 5.5, 7.2], "log10_prefactor": 18.0}, {"step": "Mo* → Mo(s)", "times": "3", "reaction_energy_eV": {"rev-vdW-DF2": -0.7, "r²SCAN+rVV10": -0.64, "optB88-vdW": -0.71, "RPBE": -0.48}}]}, {"dose": "Si2Cl6", "sum": "11/4 Mo3Si(s) + 3 Mo(s) + 5 Si2Cl6(g) + 6 O* → 9/4 Mo5Si3(s) + 6 SiO(g) + 30 Cl*", "steps": [{"step": "Si2Cl6(g) → Si2Cl6*", "times": "5", "rev-vdW-DF2": [-0.58, 0.0, 4.7, 4.7, 4.6], "r²SCAN+rVV10": [-0.6, 0.0, 4.7, 4.7, 4.6], "optB88-vdW": [-0.73, 0.0, 4.7, 4.7, 4.6], "RPBE": [0.38, 0.38, -3.9, -3.0, -2.3]}, {"step": "Si2Cl6* → SiCl2SiCl3* + Cl*", "times": "5", "rev-vdW-DF2": [-1.52, 0.31, 8.9, 9.5, 9.9], "r²SCAN+rVV10": [-1.62, 0.45, 7.4, 8.2, 8.8], "optB88-vdW": [-1.53, 0.3, 8.9, 9.5, 9.9], "RPBE": [-1.38, 0.79, 3.8, 5.2, 6.3], "bonds_at_the_saddle": "Cl–Si 2.18 Å", "log10_prefactor": 12.2}, {"step": "SiCl2SiCl3* → SiCl3* + SiCl2*", "times": "5", "note": "Its top isn't a converged saddle, but is held where a learned potential's was.", "rev-vdW-DF2": [-0.51, 0.56, 6.4, 7.4, 8.1], "r²SCAN+rVV10": [-0.58, 0.67, 5.2, 6.4, 7.3], "optB88-vdW": [-0.43, 0.7, 4.9, 6.2, 7.1], "RPBE": [-0.37, 1.0, 1.7, 3.5, 4.8], "log10_prefactor": 12.3}, {"step": "SiCl3* → SiCl2* + Cl*", "times": "5", "rev-vdW-DF2": [-0.32, 0.23, 10.1, 10.5, 10.8], "r²SCAN+rVV10": [-0.35, 0.3, 9.3, 9.8, 10.2], "optB88-vdW": [-0.26, 0.34, 8.8, 9.5, 9.9], "RPBE": [-0.12, 0.61, 6.0, 7.1, 7.9], "bonds_at_the_saddle": "Cl–Si 2.62 Å", "log10_prefactor": 12.5}, {"step": "SiCl2* → SiCl* + Cl*", "times": "10", "rev-vdW-DF2": [-0.26, 0.29, 9.4, 10.0, 10.4], "r²SCAN+rVV10": [-0.31, 0.37, 8.6, 9.3, 9.8], "optB88-vdW": [-0.18, 0.32, 9.1, 9.7, 10.1], "RPBE": [-0.37, 0.32, 9.2, 9.8, 10.2], "bonds_at_the_saddle": "Cl–Si 2.32 Å", "log10_prefactor": 12.6}, {"step": "SiCl* → Cl* + Si*", "times": "10", "rev-vdW-DF2": [-0.59, 0.3, 9.5, 10.1, 10.4], "r²SCAN+rVV10": [-0.56, 0.52, 7.2, 8.1, 8.8], "optB88-vdW": [-0.61, 0.23, 10.3, 10.7, 11.0], "RPBE": [-0.62, 0.35, 9.0, 9.6, 10.1], "bonds_at_the_saddle": "Si–Cl 2.22 Å", "log10_prefactor": 12.7}, {"step": "5/3 Mo(s) + Si* → 1/3 Mo5Si3(s)", "times": "9/5", "reaction_energy_eV": {"rev-vdW-DF2": -1.03, "r²SCAN+rVV10": -1.2, "optB88-vdW": -0.97, "RPBE": -1.04}}, {"step": "Si* + O* → SiO*", "times": "6", "rev-vdW-DF2": [-0.06, 0.78, 4.6, 6.1, 7.1], "r²SCAN+rVV10": [-0.08, 0.9, 3.3, 4.9, 6.1], "optB88-vdW": [-0.05, 0.71, 5.3, 6.6, 7.6], "RPBE": [-0.17, 0.78, 4.5, 6.0, 7.0], "bonds_at_the_saddle": "O–Si 2.95 Å", "log10_prefactor": 12.9}, {"step": "SiO* → SiO(g)", "times": "6", "rev-vdW-DF2": [2.44, 2.44, -9.0, -4.6, -1.5], "r²SCAN+rVV10": [2.8, 2.8, -12.8, -7.7, -4.2], "optB88-vdW": [2.32, 2.32, -7.7, -3.5, -0.6], "RPBE": [1.97, 1.97, -4.0, -0.4, 2.0], "log10_prefactor": 16.9}, {"step": "5/4 Mo3Si(s) + Si* → 3/4 Mo5Si3(s)", "times": "11/5", "reaction_energy_eV": {"rev-vdW-DF2": -0.75, "r²SCAN+rVV10": -0.87, "optB88-vdW": -0.73, "RPBE": -0.77}}]}, {"dose": "H2", "sum": "15 H2(g) + 30 Cl* → 30 HCl(g)", "steps": [{"step": "H2(g) → H2*", "times": "15", "rev-vdW-DF2": [-0.06, 0.0, 5.8, 5.7, 5.7], "r²SCAN+rVV10": [-0.06, 0.0, 5.8, 5.7, 5.7], "optB88-vdW": [-0.08, 0.0, 5.8, 5.7, 5.7], "RPBE": [0.02, 0.02, 5.8, 5.7, 5.7]}, {"step": "H2* → 2 H*", "times": "15", "rev-vdW-DF2": [-0.98, 0.7, 3.0, 4.2, 4.9], "r²SCAN+rVV10": [-1.19, 0.66, 3.4, 4.5, 5.2], "optB88-vdW": [-1.0, 0.76, 2.4, 3.6, 4.5], "RPBE": [-0.97, 0.78, 2.2, 3.4, 4.3], "bonds_at_the_saddle": "H–H 0.95 Å", "log10_prefactor": 10.3}, {"step": "Cl* + H* → HCl*", "times": "30", "rev-vdW-DF2": [1.75, 1.96, -7.1, -3.6, -1.1], "r²SCAN+rVV10": [1.94, 2.19, -9.5, -5.5, -2.7], "optB88-vdW": [1.8, 2.05, -8.0, -4.3, -1.7], "RPBE": [1.74, 2.02, -7.7, -4.0, -1.5], "bonds_at_the_saddle": "Cl–H 1.47 Å", "log10_prefactor": 13.7}, {"step": "HCl* → HCl(g)", "times": "30", "rev-vdW-DF2": [0.27, 0.27, 11.5, 11.9, 12.1], "r²SCAN+rVV10": [0.29, 0.29, 11.3, 11.7, 12.0], "optB88-vdW": [0.3, 0.3, 11.2, 11.6, 11.9], "RPBE": [-0.01, 0.0, 13.0, 13.1, 13.1], "log10_prefactor": 14.2}]}]}, "competing_reactions": {"fastest_steps_of_each_reactant_and_ligand": {"MoO2Br2*": [{"step": "MoO2Br2* → MoO2Br* + Br*", "rev-vdW-DF2": [-1.07, 0.11, 11.5, 11.7, 11.8], "r²SCAN+rVV10": [-1.29, 0.0, 13.0, 13.1, 13.1], "optB88-vdW": [-1.01, 0.15, 11.1, 11.3, 11.5], "RPBE": [-1.37, 0.11, 11.5, 11.7, 11.8], "bonds_at_the_saddle": "Mo–Br 3.33 Å", "log10_prefactor": 12.6}, {"step": "MoO2Br2* → MoOBr2* + O*", "values": "as above"}, {"step": "MoO2Br2* + SiCl3* → MoO2Br* + SiBrCl3*", "note": "In DFT further bonds parted beyond its top.", "rev-vdW-DF2": [0.46, 3.9, 5.4, 6.5], "r²SCAN+rVV10": [0.34, 0.95, 2.5, 4.3, 5.5], "optB88-vdW": [0.53, 0.81, 4.0, 5.5, 6.6], "RPBE": [0.09, 1.0, 2.0, 3.8, 5.1], "bonds_at_the_saddle": "Mo–Br 3.60 Å, Br–Si 2.72 Å", "log10_prefactor": 12.7}, {"step": "MoO2Br2* → MoO2Br2(g)", "rev-vdW-DF2": [3.04, 3.04, -13.5, -8.0, -4.2], "r²SCAN+rVV10": [3.33, 3.33, -16.6, -10.6, -6.4], "optB88-vdW": [3.1, 3.1, -14.1, -8.5, -4.6], "RPBE": [1.43, 1.43, 3.7, 6.2, 7.9], "log10_prefactor": 18.8}], "Si2Cl6*": [{"step": "Si2Cl6* → Si2Cl6(g)", "rev-vdW-DF2": [0.58, 0.58, 11.4, 12.3, 12.9], "r²SCAN+rVV10": [0.6, 0.6, 11.3, 12.2, 12.8], "optB88-vdW": [0.73, 0.73, 9.8, 11.0, 11.8], "RPBE": [-0.38, 0.0, 13.0, 13.1, 13.1], "log10_prefactor": 17.4}, {"step": "Si2Cl6* → SiCl2SiCl3* + Cl*", "values": "as above"}, {"step": "Si2Cl6* → 2 SiCl3*", "note": "Its top isn't a converged saddle, but is held where a learned potential's was.", "rev-vdW-DF2": [-1.7, 0.51, 6.9, 7.8, 8.5], "r²SCAN+rVV10": [-1.85, 0.69, 5.0, 6.3, 7.2], "optB88-vdW": [-1.69, 0.52, 6.9, 7.8, 8.5], "RPBE": [-1.63, 0.99, 1.8, 3.6, 4.9], "log10_prefactor": 12.3}], "H2*": [{"step": "H2* → H2(g)", "rev-vdW-DF2": [0.06, 0.06, 11.5, 11.4, 11.4], "r²SCAN+rVV10": [0.06, 0.06, 11.5, 11.5, 11.4], "optB88-vdW": [0.08, 0.08, 11.3, 11.3, 11.2], "RPBE": [-0.02, 0.0, 12.3, 12.1, 12.0], "log10_prefactor": 12.0}, {"step": "H2* → 2 H*", "values": "as above"}, {"step": "H2* + O* → OH* + H*", "rev-vdW-DF2": [-0.91, 0.76, 1.8, 3.2, 4.1], "r²SCAN+rVV10": [-1.14, 0.68, 2.7, 3.9, 4.7], "optB88-vdW": [-0.84, 0.85, 0.9, 2.4, 3.4], "RPBE": [-1.12, 0.84, 1.1, 2.5, 3.5], "bonds_at_the_saddle": "H–H 0.95 Å, H–O 1.34 Å", "log10_prefactor": 9.9}]}, "the_precursor_alone": {"about": "One dose and purge of the precursor on the clean face at 400 °C, in rev-vdW-DF2's simulation.", "gases_given_off_less_taken_up_per_nm2": {"MoO2Br2(g)": -8.3, "SiBr2(g)": 5.2, "MoOBr3(g)": 2.0, "MoBr4(g)": 0.045, "SiBr4(g)": 0.02, "MoOBr2(g)": 0.007}, "left_on_each_nm2": {"O*": 15, "SiO*": 0.11}, "one_of_its_routes": "1/15 MoSi2(s) + MoO2Br2(g) → 2/15 Mo3Si(s) + 2/3 MoOBr3(g) + 4/3 O*", "steps": [{"step": "MoO2Br2(g) → MoO2Br2*", "values": "as above"}, {"step": "MoO2Br2* → MoOBr2* + O*", "values": "as above"}, {"step": "MoOBr2* → MoBr2* + O*", "values": "as above"}, {"step": "MoBr2* → MoBr* + Br*", "times": "1/3", "values": "as above"}, {"step": "MoBr* → Mo* + Br*", "times": "1/3", "values": "as above"}, {"step": "MoBr2* + Br* → MoBr3*", "times": "2/3", "rev-vdW-DF2": [0.36, 0.44, 7.4, 8.2, 8.8], "r²SCAN+rVV10": [0.48, 0.56, 6.2, 7.2, 8.0], "optB88-vdW": [0.38, 0.45, 7.3, 8.2, 8.8], "RPBE": [0.57, 0.63, 5.4, 6.6, 7.4], "bonds_at_the_saddle": "Mo–Br 2.92 Å", "log10_prefactor": 12.1}, {"step": "MoBr3* + O* → MoOBr3*", "times": "2/3", "note": "In DFT further bonds parted beyond its top.", "rev-vdW-DF2": [0.79, 0.94, 2.5, 4.2, 5.4], "r²SCAN+rVV10": [0.75, 0.91, 2.8, 4.5, 5.7], "optB88-vdW": [0.77, 0.9, 2.8, 4.5, 5.7], "RPBE": [0.91, 0.99, 1.9, 3.7, 5.0], "bonds_at_the_saddle": "Mo–O 2.96 Å", "log10_prefactor": 12.5}, {"step": "MoOBr3* → MoOBr3(g)", "times": "2/3", "rev-vdW-DF2": [3.69, 3.69, -19.2, -12.6, -7.9], "r²SCAN+rVV10": [4.02, 4.02, -22.7, -15.5, -10.4], "optB88-vdW": [3.63, 3.63, -18.6, -12.0, -7.5], "RPBE": [1.96, 1.96, -0.8, 2.6, 5.0], "log10_prefactor": 19.9}, {"step": "Mo* → Mo(s)", "times": "1/3", "values": "as above"}, {"step": "3/4 Mo5Si3(s) → 5/4 Mo3Si(s) + Si*", "times": "0.1067", "values": "as above"}, {"step": "1/2 Mo(s) + Si* → 1/2 MoSi2(s)", "times": "2/3", "reaction_energy_eV": {"rev-vdW-DF2": -0.72, "r²SCAN+rVV10": -0.85, "optB88-vdW": -0.66, "RPBE": -0.72}}, {"step": "5/7 MoSi2(s) → 1/7 Mo5Si3(s) + Si*", "times": "0.56", "reaction_energy_eV": {"rev-vdW-DF2": 0.59, "r²SCAN+rVV10": 0.69, "optB88-vdW": 0.53, "RPBE": 0.58}}]}, "by_thermodynamics": {"about": "Each reactant's most favourable overall reaction by itself or with the film, whatever its rate, among the calculated solids and this network's gases, by rev-vdW-DF2's free energy at 300 °C.", "MoO2Br2": {"reaction": "3/2 MoSi2(s) + MoO2Br2(g) → 1/2 Mo5Si3(s) + SiO2(s) + 1/2 SiBr4(g)", "electronic energy, and free energy at 200, 300 and 400 °C with each gas at 1 bar, in eV": {"rev-vdW-DF2": [-4.03, -3.36, -3.23, -3.11], "r²SCAN+rVV10": [-4.63, -3.96, -3.84, -3.71], "optB88-vdW": [-4.32, -3.65, -3.52, -3.4], "RPBE": [-2.99, -2.32, -2.19, -2.07]}, "agreement": "The functionals agree on the sign at 300 °C, where they differ by up to 1.65 eV, or 52% of its mean size."}, "Si2Cl6": {"reaction": "Si2Cl6(g) → 1/2 Si(s) + 3/2 SiCl4(g)", "electronic energy, and free energy at 200, 300 and 400 °C with each gas at 1 bar, in eV": {"rev-vdW-DF2": [-0.11, -0.37, -0.41, -0.46], "r²SCAN+rVV10": [-0.16, -0.42, -0.46, -0.51], "optB88-vdW": [-0.07, -0.33, -0.38, -0.42], "RPBE": [-0.11, -0.38, -0.42, -0.47]}, "agreement": "The functionals agree on the sign at 300 °C, where they differ by up to 0.08 eV, or 19% of its mean size."}, "H2": "none"}, "decomposition_in_the_gas": {"method": "Single points in Gaussian bases in our DFT code, on PBE0-D3(BJ) structures, for the single steps that a search with the learned potential OrbMol-v2 found likeliest. Saddles have transition-state theory's rates, and bonds that break without one a ceiling, from rejoining at every collision. The rates are for 10 Pa of the vapour in 100 Pa of N2, and are forward ones alone, so less is lost where the products rejoin. Surfaces, chains and routes of several steps aren't counted, and can be far faster. Against 5 measured rates of silanes' and aluminium alkyls' eliminations at high pressure, the rates were off by a mean factor of 18.1 in ωB97M-V, 19.8 in PBE0-D3(BJ) and 86.0 in r²SCAN-D4. As free-energy barriers, in ωB97M-V, 8 differences between them of over 0.2 eV (0.68 on average) were 29% off, and 100% had the right sign. So ωB97M-V missed our pass mark (tenfold, with differences under 50% off and 85% right in sign). No transition metal's rate was checked, nor the slowing at low pressure. These rates aren't in the simulation.", "MoO2Br2": {"fastest_at_400_°C": "MoO2Br2 → MoO2Br + Br", "log10 of a ceiling on the calculated channels' forward rate per second at 200, 300 and 400 °C": {"ωB97M-V": [-20.3, -14.4, -10.3], "PBE0-D3(BJ)": [-22.4, -16.1, -11.7], "r²SCAN-D4": [-24.1, -17.5, -12.9], "ωB97M(2)": [-22.9, -16.5, -12.0], "CCSD(T)": [-22.0, -15.8, -11.5]}}, "Si2Cl6": {"fastest_at_400_°C": "Si2Cl6 → SiCl4 + SiCl2", "log10 of the calculated channels' forward rate per second at 200, 300 and 400 °C": {"ωB97M-V": [-7.2, -3.5, -1.0], "PBE0-D3(BJ)": [-7.7, -3.9, -1.3], "r²SCAN-D4": [-7.7, -4.0, -1.3], "ωB97M(2)": [-8.3, -4.4, -1.7], "CCSD(T)": [-8.8, -4.8, -2.1]}}, "H2": {"fastest_at_400_°C": "H2 → 2 H", "log10 of a ceiling on the calculated channels' forward rate per second at 200, 300 and 400 °C": {"ωB97M-V": [-39.8, -31.6, -25.8], "PBE0-D3(BJ)": [-38.0, -30.1, -24.5], "r²SCAN-D4": [-39.4, -31.3, -25.6], "ωB97M(2)": [-39.8, -31.6, -25.8], "CCSD(T)": [-40.2, -31.9, -26.1]}}}}, "simulated_growth": {"about": "Simulated every 25 °C. Growth is the metal's atoms a nm² in the last cycle, and counts from 0.15. It's unlimited, as in chemical vapour deposition, if it's over 30 or if a dose of the precursor by itself still deposits over a quarter as much after 200 to 1,900 s of it, on the shared steps, which lack any traps or routes that this cycle's add. That deposit may then still be changing, by tenfold or more. What one reactant deposits otherwise is named at about that share, and etching is a net loss of the metal. Such rates assume an endless supply of gas. Self-limited growth needn't be saturated, since the cycle may clear the residues that stop a reactant by itself. A window is where growth is self-limited, the metal's share of the deposit is within 9 at.% of the film's, the precursor doesn't go on depositing with its residues, and no foreign solid is named. One is named only if it's favoured at the end of every dose (in unlimited growth, of the precursor's), among the elements and the incomplete set of compounds, nearly all binary, that were calculated. The face also has to hold over one atom a nm² of each of its foreign elements, even if only in whole ligands, so a solid may be favoured within a window too. Of several, the one that gains most for each of its atoms is named, though another may be more stable. Wherever growth passed those tests as self-limited, up to five cycles were also run with the precursor's dose 100 times as long, and likewise with that of any co-reactant with Al or Zn. The precursor's part of a deposit is its metal, and that co-reactant's is all the rest. Unless that part was then under 4.5 atoms a nm², or under 7.5 times the usual growth, whole runs followed with the dose 10 and 100 times as long, and one that swings gives its mean. A rise from one length to the next is steep if each usual dose's length adds over 0.15 atoms a nm², and over a quarter of the usual growth. Growth doesn't count as self-limited where that part passes 45 atoms a nm² (80 for the precursor on a metal, with a co-reactant of Si or B, or with one of Al or Zn where the precursor alone deposits under 0.15) with or after a steep rise, even if it then levels off. Where the hundredfold dose gave under 45, but over 13.5 and over 22.5 times the usual growth, a dose 1,000 times as long was run too, which counts only if its own rise is steep. All those runs start from the clean face, which a longer dose can poison sooner, so a rise can be missed. The amounts are given up to 400 °C, and not for the further runs. All four functionals put every checked deposition from a halide, a carbonyl or RuO4 too far uphill, by about half of its enthalpy's mean size, so a lack of growth, or etching, may be false even where they agree.", "doubt": "SiO leaves as fast as its vapour pressure in the model allows at 550 to 625 °C in rev-vdW-DF2; 550 to 625 °C in optB88-vdW; 450 °C in RPBE. That rate is an upper bound, and the pressure can be several powers of ten off, so any etching, onset or end of growth there is unsure. Near or below the simulated amounts of O*, DFT's layers rebuild the face or react, so their saturation is unsure, and a real face may go on reacting.", "rev-vdW-DF2": {"outcomes": {"50 to 550 °C": "no growth of MoSi2, with solid SiO2 favoured", "575 to 625 °C": "self-limited growth, off the film's composition, with solid SiO2 favoured", "650 °C": "self-limited growth, off the film's composition"}, "°C": [100, 150, 200, 250, 300, 350, 400], "Mo in a cycle": [0, 0, 0, 0, 0, 0, 0.012], "Si in a cycle": [0, 0, 0, 0, 0.015, 0.088, 0.024], "Mo from the precursor alone": [0, 0, 0, 0, 0, 0, 0], "still_changing_in_the_last_cycle": "375 to 525 °C", "at_400_°C_where_the_cycles_give_no_growth": {"left_on_each_nm2": {"O*": 14, "SiO*": 4.9, "Cl*": 0.45, "H*": 0.094}, "most_limiting_step": "The face is still slowly filling with O, of which the doses remove less than they bring."}}, "r²SCAN+rVV10": {"outcomes": {"50 to 650 °C": "no growth of MoSi2, with solid SiO2 favoured"}, "°C": [100, 150, 200, 250, 300, 350, 400], "Mo in a cycle": [0, 0, 0, 0, 0, 0, 0], "Si in a cycle": [0, 0, 0, 0, 0, 0.0075, 0.042], "Mo from the precursor alone": [0, 0, 0, 0, 0, 0, 0], "still_changing_in_the_last_cycle": "50 and 425 to 450 °C", "at_400_°C_where_the_cycles_give_no_growth": {"left_on_each_nm2": {"O*": 15, "Cl*": 3.1, "H*": 0.65, "SiO*": 0.24}, "most_limiting_step": "None was confirmed. Making Si2Cl6* → SiCl2SiCl3* + Cl* ten times faster both ways raises the growth a few cycles later from 0.00087 to 0.003, the most of 13 tried that pile up no residue, but that gain fades. Over the last 20 of 200 more cycles the mean growth is 0.0035 with that haste, and 0.0035 without. No other step was followed so long."}}, "optB88-vdW": {"outcomes": {"50 to 550 °C": "no growth of MoSi2, with solid SiO2 favoured", "575 °C": "self-limited growth, off the film's composition, with solid SiO2 favoured", "600 to 650 °C": "self-limited growth, off the film's composition"}, "°C": [100, 150, 200, 250, 300, 350, 400], "Mo in a cycle": [0, 0, 0, 0, 0, 0, 0], "Si in a cycle": [0, 0, 0, 0, 0.006, 0.037, 0.0098], "Mo from the precursor alone": [0, 0, 0, 0, 0, 0, 0], "still_changing_in_the_last_cycle": "400 to 450 °C", "at_400_°C_where_the_cycles_give_no_growth": {"left_on_each_nm2": {"O*": 14, "Cl*": 3.5, "H*": 0.26}, "most_limiting_step": "The face is still slowly filling with O, of which the doses remove less than they bring."}}, "RPBE": {"outcomes": {"50 to 500 °C": "no growth of MoSi2, with solid SiO2 favoured", "525 to 550 °C": "no growth of MoSi2", "575 to 650 °C": "etching"}, "°C": [100, 150, 200, 250, 300, 350, 400], "Mo in a cycle": [0.01, 0.0058, 0, 0, 0, 0, -0.0064], "Si in a cycle": [-0.0067, 0, 0, 0, 0, 0, -0.014], "Mo from the precursor alone": [0.009, 0, 0.0051, 0, 0, 0, -0.0065], "still_changing_in_the_last_cycle": "125 °C", "earlier_cycles_that_did_grow_where_the_last_doesn't,_if_ten_or_more": {"150 °C": 14}, "at_400_°C_where_the_cycles_give_no_growth": {"left_on_each_nm2": {"O*": 13, "H*": 0.22}}}, "rev-vdW-DF2, if every adsorbate crowds every other": {"50 to 650 °C": "no growth of MoSi2, with solid SiO2 favoured"}, "rev-vdW-DF2, if a metal atom can join or leave the film with one halogen, as at a kink": {"50 to 550 °C": "no growth of MoSi2, with solid SiO2 favoured", "575 to 625 °C": "self-limited growth, off the film's composition, with solid SiO2 favoured", "650 °C": "self-limited growth, off the film's composition"}}, "one_simulated_cycle": {"about": "Cycle 14 of rev-vdW-DF2's simulation at 575 °C, on each nm². Only the largest amounts are given.", "doses": [{"dose": "MoO2Br2", "gases_given_off_less_taken_up": {"MoO2Br2(g)": -0.47, "SiBr2(g)": 0.31, "SiO(g)": 0.13, "MoOBr2(g)": 0.054, "MoOBr3(g)": 0.05, "Br(g)": 0.042, "MoO2Br(g)": 0.0092}, "left_after_its_purge": {"O*": 14}, "change_in_solids": {"Mo(s)": 0.92, "Mo5Si3(s)": -0.17, "Mo3Si(s)": 0.098}}, {"dose": "Si2Cl6", "gases_given_off_less_taken_up": {"Si2Cl6(g)": -0.89, "SiCl2(g)": 0.57, "SiO(g)": 0.32}, "left_after_its_purge": {"O*": 14, "Cl*": 3.2, "MoCl*": 0.88}, "change_in_solids": {"Mo3Si(s)": -1.1, "Mo(s)": -0.93, "Mo5Si3(s)": 0.64}}, {"dose": "H2", "gases_given_off_less_taken_up": {"HCl(g)": 4.2, "H2(g)": -2.1, "SiO(g)": 0.32, "H2O(g)": 0.032}, "left_after_its_purge": {"O*": 14}, "change_in_solids": {"Mo3Si(s)": 1.1, "Mo5Si3(s)": -0.47}}]}, "simulated_window_up_to_400_°C": {"rev-vdW-DF2": "none", "r²SCAN+rVV10": "none", "optB88-vdW": "none", "RPBE": "none", "agreement": "No functional has one.", "rev-vdW-DF2, if every adsorbate crowds every other": "none", "rev-vdW-DF2, if a metal atom can join or leave the film with one halogen, as at a kink": "none"}}